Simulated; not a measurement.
{"material": "amorphous Zn₇₇Sn₂₃ oxide", "nominal_atomic_percent": {"O": 55.16, "Sn": 10.31, "Zn": 34.53}, "how_its_cells_were_made": "The learned potential PET-MAD-S 1.6 cooled 6 melts of about 99 atoms (starting temperature 3300 to 3500 K) at 72 to 77 K/ps, with its pressure corrected to DFT's, to 45% of their starting temperature, and then to 300 K in a few ps. VASP, in r²SCAN+rVV10 without spin, then relaxed each glass's atoms and volume at 0 K. Springs kept the hot anions from pairing. So fast a quench leaves more disorder than a real glass has, and the composition may really crystallise or unmix.", "cells": 6, "density": {"method": "The volume that VASP's r²SCAN+rVV10 gave after the learned potential's quench.", "known_error": "It was 4% from the measured density (root mean square) in 45 oxide glasses and dense films.", "g_per_cm3": 5.88}, "thermal_conductivity": {"method": "Calculated by the harmonic theory of Allen and Feldman, in r²SCAN+rVV10 without spin, by our plane-wave PAW DFT code. That relaxed each cell's atoms again at its volume, to 0.003 eV/Å, and found its force constants by perturbation theory, at 500 eV and Γ. They were interpolated to 4×4×4 wavevectors, with the long-ranged forces of the Born charges. A mode's diffusivity sums its couplings to the others by the heat flux, and we gave that sum's delta function a Gaussian's standard deviation of 0.93 to 0.98 meV, which is four spacings of the lower half of the modes. The modes have Bose–Einstein statistics, and the structure is frozen at every temperature. Anharmonicity, the long free paths of sound waves, any electrons' heat and a film's interfaces are left out.", "known_error": "It usually reads low, and it failed its check on films. For about 55 bulk oxide glasses at room temperature, it gave a median 0.8 of the measured value, and 0.65 to 1.1 for eight in ten. About a quarter of those were measured as diffusivities, which we multiplied by our own heat capacities. For 19 oxide and nitride films the median was 0.8 too, but that range was 0.5 to 1.6, and it predicted the changes between one laboratory's films no better than assuming none. In–Zn and In–Ga–Zn oxides read 0.45 to 0.75, and no oxide of Hf or Zr could be checked. Other temperatures are nearly unchecked, and the cold values can be much lower still, as Si₃N₄'s was at 100 K.", "numerical_tests": "In tests on three to fourteen oxide cells each, other k-points, a higher cutoff or HSE06 moved the value at 300 K by under 2%. Twice the atoms moved Al₂O₃'s by 2%, and SiO₂'s by −1 ± 8%. VASP's force constants, with our own sum, agreed within 3% in two cells.", "at_300_k_w_per_m_k": 0.79, "its_standard_error_over_the_cells": 0.008, "by_cell_at_300_k_w_per_m_k": {"1": 0.809, "2": 0.776, "3": 0.762, "4": 0.785, "5": 0.796, "6": 0.812}, "thermal_diffusivity_at_300_k_mm2_per_s": 0.296, "by_temperature_w_per_m_k": {"100 K": 0.468, "150 K": 0.601, "200 K": 0.689, "250 K": 0.749, "300 K": 0.79, "400 K": 0.839, "500 K": 0.866, "600 K": 0.881}}, "minimum_thermal_conductivity": {"method": "Cahill and Pohl's formula, for comparison, with the speeds of sound from Voigt's averages of VASP's r²SCAN+rVV10 elastic constants. For those a learned potential proposed how the ions follow a strain.", "known_error": "For about 75 oxides and nitrides, the value at 300 K was a median 1.0 times the measured one, and 0.7 to 1.6 for eight in ten. Such cells' Young's moduli average about a fifth under the measured ones, so the speeds are probably a tenth low.", "longitudinal_and_transverse_speeds_km_per_s": [5.17, 2.58], "at_300_k_w_per_m_k": 0.96, "at_high_temperature_w_per_m_k": 1.1}, "thermodynamics": {"method": "Our harmonic sums over the same r²SCAN+rVV10 modes of our DFT code, at constant volume.", "known_error": "They weren't checked against measurements. They leave out anharmonicity, expansion, the glass transition and the configurational entropy.", "heat_capacity_j_per_g_k": {"100 K": 0.212, "150 K": 0.302, "200 K": 0.369, "250 K": 0.419, "300 K": 0.454, "400 K": 0.497, "500 K": 0.521, "600 K": 0.535}, "vibrational_entropy_at_300_k_j_per_k_and_mole_of_atoms": 22.6, "zero_point_energy_mev_per_atom": 60.4}, "vibrations": {"method": "Our sums over the same harmonic r²SCAN+rVV10 modes and Allen–Feldman diffusivities of our DFT code, with the cells pooled. A participation ratio is 1 where all atoms share a mode's energy equally.", "known_error": "They weren't checked against measurements. In four cells of various glasses, VASP's wavenumbers agreed within about 5 cm⁻¹ (root mean square). So small a cell describes the lowest band poorly, and overstates a localised mode's participation ratio.", "columns": ["per cent of the modes", "their mean diffusivity in mm²/s", "per cent of the conductivity at 300 K", "their mean participation ratio at Γ", "per cent of the infrared intensity at Γ, by the Born charges of every cell"], "by_wavenumber_per_cm": {"0 to 50": [1.6, 0.938, 6.5, 0.17, 0.2], "50 to 100": [10.5, 0.425, 18.8, 0.32, 1.4], "100 to 150": [13.9, 0.379, 21.8, 0.35, 1.9], "150 to 200": [9.8, 0.363, 14.3, 0.38, 3.3], "200 to 250": [8.4, 0.291, 9.4, 0.39, 4.3], "250 to 300": [7.4, 0.193, 5.3, 0.36, 6.7], "300 to 350": [5.7, 0.165, 3.3, 0.25, 12.7], "350 to 400": [5.9, 0.178, 3.4, 0.22, 16.3], "400 to 450": [6.1, 0.213, 3.9, 0.24, 15.3], "450 to 500": [6.7, 0.225, 4.2, 0.25, 13.2], "500 to 550": [6.7, 0.226, 3.9, 0.25, 9.2], "550 to 600": [5.8, 0.194, 2.7, 0.21, 5.4], "600 to 650": [5.3, 0.142, 1.6, 0.15, 4.9], "650 to 700": [3.9, 0.107, 0.8, 0.1, 3.2], "700 to 750": [1.5, 0.031, 0.1, 0.05, 1.2], "750 to 800": [0.6, 0.014, 0.0, 0.02, 0.6], "800 to 850": [0.1, 0.005, 0.0, 0.01, 0.1]}}, "dielectric_response": {"method": "Perturbation theory in r²SCAN+rVV10 by our DFT code, on a shifted 2×2×2 mesh, with the ions' part from the harmonic modes at Γ. One soft mode can dominate that part in a cell, so these are medians over every cell.", "known_error": "These weren't themselves checked against measurements. In 356 oxide cells both constants were a median 2% above those of a method in VASP, whose static constant erred by about 25% against measured oxides. That one was 1.6 to 1.8 times too high for five of nine films with much La or Zr, and only 0.4 to 0.6 of the four highest measured constants, those of Nb₂O₅, SrTa₂O₆, LaLuO₃ and a bismuth borate.", "electronic_dielectric_constant": 4.27, "static_dielectric_constant": 13.5, "mean_born_charges_e": {"O": -2.06, "Sn": 3.89, "Zn": 2.12}}, "run_times": ["r²SCAN+rVV10 relaxation, perturbation theory with a field and Allen–Feldman sums in our DFT code, 6 runs (98 to 103 atoms): 531 to 656 s each on 16 vCPUs (AMD EPYC)."]}